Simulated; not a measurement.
{"fragment": "CH3CHOH", "formula": "C2H5O", "covered_by": "(EtCp)*, 3 in the cell, or 1.9 a nm²", "abbreviations": {"EtCp": "ethylcyclopentadienyl, C7H9"}, "face": "Ru(0001)", "about": "Part of a network of reactions for the thermal atomic layer deposition of Ru on itself. The slab was cut from the crystal at rev-vdW-DF2's lattice (a = 2.711, c = 4.276 Å), and is 6.4 Å thick, with its lowest 50% of atoms held. In rev-vdW-DF2's tests of this slab with Cl, CO and an adatom, a finer k-mesh than the energies' moved an energy of adsorption by up to 0.01 eV (0.5%), a wider cell (where the site was the same) by 0.01 eV (0.6%), and more held layers by 0.07 eV (3.3%), where the percentages are of those energies' mean size.", "method": "Plane-wave PAW DFT in our DFT code. rev-vdW-DF2 made the structures and vibrations, from starts that learned potentials proposed, and r²SCAN+rVV10, optB88-vdW and RPBE are single points on those structures. optB88-vdW is close kin to rev-vdW-DF2, so their agreement shows little. RPBE has no dispersion, so it binds large fragments too weakly, to the slab and to each other. A star marks what is adsorbed. Energies are electronic, with no zero-point energy unless they say so. PET-MAD ran with D3 dispersion. The slab is Ru100, with its lowest 50 atoms held, in a cell of 1.59 nm² by 25 Å, with a dipole correction. Its k-mesh is 2×2 shifted for structures and 3×3 shifted for energies, which are extrapolated from a Gaussian smearing of 0.2 eV. Each energy had a search for lower electronic states. rev-vdW-DF2's also tested for a magnet, and the other methods have spin only where it found one. In a bond or a structure the slab's atoms are marked (s) and the layer's (l), and z is from the slab's highest atom under the layer alone. Atoms count as bonded within 1.22 times the sum of their covalent radii plus 0.1 Å, and hollows of different stacking aren't told apart. Wavenumbers are with the slab held still, so by the reduced mass the stretch of a bond to one of its atoms is too low, by up to about half where that atom is much the lighter. The layer is held still too, so the stretch of a heavy atom's bond to one of its light atoms can be several times too low. The layer's copies are spectators, and whatever the equation names is added to them. Every structure has that same count, which stay whole on the slab but are arranged anew, and its energy is taken against the layer alone, as its own search arranged it, which needn't be the lowest way. What is added can squeeze the spectators into the rest of a small cell, which can cost more than on a wide face at this coverage. Only a metal atom that is added, bare or in a complex, may bond to spectators, and not if one of its ligands is their like. Any other bond to one counts as another species, and so as another step. Whether such a layer would form, or last at a process's temperature, isn't tested here.", "the_layer_alone_in_rev-vdW-DF2": {"copies_by_their_bonds": {"C to 1 Ru (×4); C to 2 Ru": 2, "C to 1 Ru (×5)": 1}}, "known_errors": ["Against 9 binding energies of H, O and small molecules on Ru, Rh and Ir, derived from measurements, the mean absolute error was 0.33 eV (29% of the mean size) in rev-vdW-DF2, 0.49 (43%) in r²SCAN+rVV10, 0.33 (29%) in optB88-vdW and 0.29 (25%) in RPBE. In rev-vdW-DF2, all of them were too strong. RPBE's error is mostly that of NH₃ and two alkanes, which it binds too weakly or not at all. In rev-vdW-DF2, 7 differences between them of over 0.2 eV (0.61 on average) were 25% off, and 100% had the right sign. So rev-vdW-DF2 missed our pass mark (0.2 eV and 25%, with differences under 50% off and 85% right in sign). Trends between faces are barely tested. No measured case had a halogen, a precursor or a large ligand, or was on Mo or a compound.", "That check is of clean faces. Among spectators only two values were checked, water's binding among O on Ru and CO's barrier to burning among O on Rh (with 0.44 of a layer, against the measured 0.5), and the mean absolute error was 0.18 eV (20% of the mean size) in rev-vdW-DF2, 0.33 (37%) in r²SCAN+rVV10, 0.18 (21%) in optB88-vdW and 0.27 (30%) in RPBE. These are too few for a pass.", "A lower arrangement may exist. A fragment that is no step's reactant has seldom had such a start.", "Of 161 random states and tops on covered faces, a search twice as long from another seed found one lower by over 0.1 eV for 29 (18%), by 1.12 eV at most, and only a higher one for 25. It found one for 1 of the 2 that had none.", "In 14 random cases with no spin in the narrower cells, VASP's r²SCAN+rVV10 gave the saddles' heights over their two ends within 0.008 eV of this program's on average (1.0% of their mean size), and 0.04 eV at worst."], "search": "The learned potential PET-MAD relaxed 73 starts, and then 32 changes to the lowest. Some were set aside, as it bonded to a spectator (3 starts); a spectator broke up (1 start). Another learned potential relaxed the lowest again. DFT relaxed 4 of the proposed structures.", "reaction": "2 CH4(g) + H2O(g) → CH3CHOH* + 2.5 H2(g)", "its_energy_eV": {"covered": {"rev-vdW-DF2": 1.41, "r²SCAN+rVV10": 1.47, "optB88-vdW": 1.36, "RPBE": 2.7, "range": "1.34 eV, 77% of their mean size (0.11 eV without RPBE)", "signs": "agree"}, "clean": {"rev-vdW-DF2": 1.23, "r²SCAN+rVV10": 1.24, "optB88-vdW": 1.26, "RPBE": 2.47}}, "rise_from_the_clean_face_eV": {"rev-vdW-DF2": 0.18, "r²SCAN+rVV10": 0.23, "optB88-vdW": 0.11, "RPBE": 0.23, "range": "0.12 eV, 64% of their mean size (0.12 eV without RPBE)", "signs": "agree"}, "in_rev-vdW-DF2": {"bonded": "C to 2 Ru; H to 1 Ru; O to 1 Ru", "bonded_on_the_clean_face": "C to 2 Ru; H to 1 Ru; O to 1 Ru", "bonds_to_the_slab_Å": {"C5–Ru(s)": [2.14, 2.51], "H6–Ru(s)": [1.98], "O7–Ru(s)": [2.26]}, "own_bonds_Å": {"C1–H2": 1.11, "C1–H3": 1.1, "C1–H4": 1.1, "C1–C5": 1.52, "C5–H6": 1.16, "C5–O7": 1.49, "O7–H8": 0.99}, "bader_charge_e": -0.32, "bader_charges_e": {"C1": 0.03, "H2": -0.01, "H3": 0.01, "H4": 0.01, "C5": 0.16, "H6": -0.04, "O7": -1.01, "H8": 0.54}, "work_function_eV": {"the_layer_alone": 3.76, "with_it": 3.66}, "wavenumbers_cm-1": "89 133 154 205 231 284 392 463 587 726 947 978 1018 1091 1219 1328 1341 1411 1424 2337 2897 2978 3023 3418", "to_the_nearest_spectators_Å": ["H4–H(l) 2.10", "H6–H(l) 3.07", "O7–H(l) 3.09"], "structure_Å": "C1 0.00 0.00 3.02; H2 -0.54 0.30 3.93; H3 1.07 0.25 3.14; H4 -0.07 -1.09 2.90; C5 -0.57 0.69 1.78; H6 -1.69 0.42 1.80; O7 -0.66 2.16 2.06; H8 0.27 2.47 2.17; Ru(s) 0.50 0.36 -0.04; Ru(s) -2.16 0.35 -0.12; Ru(s) -0.83 2.70 -0.13; H(l) -0.26 -3.16 2.56; H(l) -4.61 -0.15 2.56; H(l) -2.73 4.40 2.51"}, "notes": ["Some of the clean face's values are from a cell of another width."], "run_times": ["a search for a fragment's layers with the learned potential PET-MAD (244 atoms): 4,527 s on 16 vCPUs (AMD EPYC).", "anneals by molecular dynamics, and relaxations with a learned potential, and not DFT (148 atoms): 138 s on one shared H100.", "relaxations with a learned potential, and not DFT, 2 runs (148 to 156 atoms): 2 s each on one shared H100.", "rev-vdW-DF2 relaxation of a slab in our DFT code, 8 runs (148 to 156 atoms): 305 to 1,088 s each on 16 vCPUs (AMD EPYC, Intel Xeon).", "rev-vdW-DF2 single point on a slab in our DFT code, with a search for lower electronic states, 4 runs (148 to 156 atoms): 71 to 1,762 s each on 16 vCPUs (AMD EPYC, Intel Xeon).", "a search for a fragment's poses with the learned potential PET-MAD (108 atoms): 551 s on 16 vCPUs (AMD EPYC).", "a search for a fragment's poses among spectators with the learned potential PET-MAD (156 atoms): 661 s on 16 vCPUs (Intel Xeon).", "r²SCAN+rVV10 single point on a slab in our DFT code, with a search for lower electronic states, 2 runs (148 to 156 atoms): 371 to 793 s each on 16 vCPUs (AMD EPYC, Intel Xeon).", "optB88-vdW single point on a slab in our DFT code, with a search for lower electronic states, 2 runs (148 to 156 atoms): 160 to 284 s each on 16 vCPUs (AMD EPYC, Intel Xeon).", "RPBE single point on a slab in our DFT code, with a search for lower electronic states, 2 runs (148 to 156 atoms): 97 to 113 s each on 16 vCPUs (AMD EPYC).", "rev-vdW-DF2 force constants of an adsorbate by finite differences in our DFT code, 2 runs (156 atoms): 1,018 to 1,233 s each on 16 vCPUs (AMD EPYC, Intel Xeon)."]}